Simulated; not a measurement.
{"formula": "BaAg2Sn2", "space_group": "I4/mmm", "property": "Bader charges", "method": {"name": "r²SCAN, with Bader's analysis of the density", "program": "our DFT code", "known_error": "In our tests on over 100 crystals, our DFT code's and VASP's mean charges of an element differed by 0.01 e in the median, and by about 0.3 e at most, in perchlorates, where our DFT code's match a calculation with all the electrons."}, "notes": ["A Bader charge is not an oxidation state: in a salt it's usually smaller, and in an alloy it also counts how the atoms share the space.", "Our own script averages the atoms' charges, and gives any maximum of the density on a bond between two like atoms of a non-metal or metalloid to those atoms.", "Electrons between the atoms, as in an electride, count as an atom's unless the density has a maximum there.", "The values leave out spin–orbit coupling."], "caution": "The crystal's structure or ground state is in some doubt; see the notes after the results.", "values": {"mean_charges_e": {"Ba": 1.29, "Ag": -0.38, "Sn": -0.26}, "mean_basin_volumes_Å3": {"Ba": 28.2, "Ag": 24.2, "Sn": 29.3}}, "structure": {"cell": {"a": 4.848, "c": 11.505}, "sites": [["Ba", "2a", 0, 0, 0], ["Ag", "4d", 0, 0.5, 0.25], ["Sn", "4e", 0, 0, 0.3746]], "relaxed_in": "r²SCAN", "starting_structure": "a measured one from the Crystallography Open Database"}, "ground_state": {"method": "r²SCAN", "program": "our DFT code", "energy_above_hull_meV_per_atom": 0, "magnetic_order": "none"}, "notes_on_the_results": {"notes": ["The remaining notes are on the crystal's structure and ground state.", "Learned potentials relaxed some other structures of this formula and put them higher, and DFT didn't calculate them, so one may still be lower."]}, "run_times": {"this_property": ["Our DFT code, r²SCAN single point with Bader charges (5 atoms, 600 k-points): 14 s on 4 vCPUs (AMD EPYC)."]}}